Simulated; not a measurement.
{"formula": "Na2MgCrF7", "space_group": "Imma", "property": "band gap", "method": {"name": "HSE06, without phonons or spin–orbit coupling", "program": "dft", "known_error": "In our tests on 44 magnetic insulators of 3d metals, HSE06 missed the measured gap, mostly an edge of absorption, by 0.7 eV on average, and was usually too wide."}, "notes": ["The least direct gap is taken within one spin.", "Excitations within a partly filled d shell can absorb light far below this gap.", "Coordinates of k are in the reciprocal axes of the conventional cell.", "The remaining notes are on the crystal's structure and ground state.", "r²SCAN+U can choose the wrong magnetic order, or give one to a crystal that really has none."], "caution": "The crystal's structure or ground state is in some doubt; see the notes after the results.", "values": {"band_gap_eV": 5.93, "gap_type": "indirect, but nearly direct", "valence_top_at": "Γ", "conduction_bottom_at": "zone-boundary point k = (0, 1, 0)", "least_direct_gap_eV": 5.95, "least_direct_gap_at": "zone-boundary point k = (0.5, 0, 0.5)", "sizes_of_the_largest_moments_within_atomic_spheres_μB": {"Cr": 2.43}}, "structure": {"cell": {"a": 7.144, "b": 10.188, "c": 7.385}, "sites": [["Na", "4a", 0, 0, 0], ["Na", "4c", 0.25, 0.25, 0.25], ["Mg", "4d", 0.25, 0.25, 0.75], ["Cr", "4b", 0, 0, 0.5], ["F", "4e", 0, 0.25, 0.8461], ["F", "8h", 0, 0.0914, 0.2708], ["F", "16j", 0.1984, 0.1159, 0.5648]], "relaxed_in": "r²SCAN+U (U = 1 eV on Cr)", "starting_structure": "a calculated one from the Materials Project"}, "ground_state": {"method": "r²SCAN+U", "program": "dft", "energy_above_hull_meV_per_atom": 0, "band_gap_eV": 4.16, "magnetic_order": "ferromagnetic", "kind_of_order_is_decided_in_this_method": false}, "notes_on_the_results": {"notes": ["Both edges belong to the majority spin.", "The remaining notes are on the crystal's structure and ground state.", "The magnetic order is undecided, since the lowest states are too close to rank with confidence.", "The gap depends on the order: in r²SCAN+U and on the same k-points, another state, with opposed spins and no net moment, has a gap that is 0.20 eV wider."]}, "run_times": {"this_property": ["HSE06 single point with band energies (22 atoms, 3×3×3 k-mesh, bands at 6 k-points, spin-polarised): 44 s on 16 vCPUs (AMD EPYC)."]}}